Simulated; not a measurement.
{"formula": "Y8Sn3AsTe4", "space_group": "R-3m", "property": "orbital make-up of the electronic states", "method": {"name": "r²SCAN+rVV10, with Löwdin's projections of the states", "program": "our DFT code", "known_error": "In our tests on 61 crystals, our DFT code and VASP agreed within 0.05 eV on a centre and 1 point on a share nine times in ten, but another choice of orbitals often changes a share by 10 to 60% of itself, and typically moves a centre by 0.1 eV, or by 0.3 for an early metal's d and 0.7 for a metal's p."}, "notes": ["Our DFT code projects the states on free atoms' orbitals, made orthogonal by Löwdin's method, and our own script averages over energy, so counts and shares are approximate.", "A shell's centre is the mean energy of the middle 80% of its filled states, over all its element's atoms, and its marks are the means around their 10% and 90% points. Its count includes its share of the bonds, so a formally empty shell has one too.", "Energies are from the Fermi level, and states are counted down to −17 eV. A shell may have gaps between its marks, so its centre is a mean and needn't be a level. Weight in a distant band can pull a mark far out, and the centre too.", "Densities of states are of both spins, and are converged to about 5%, except beside narrow peaks and in dips. Those at the Fermi level are averaged over about 0.1 eV, so beside a steep edge they take in its tail.", "The rest of the states lies in shells that aren't named, such as most elements' outer s, or in no orbital, as between the atoms. Most metals' empty p shells aren't projected on, so their neighbours' counts and shares take in part of that weight.", "The d shell of Y is wide enough to take in part of the neighbours' states, so its weight in the filled states and at the Fermi level can be too high.", "These states are calculated without spin–orbit coupling, which would split Sn 5p and Te 5p."], "structure": {"cell": {"a": 8.675, "c": 21.402}, "sites": [["Y", "6c", 0, 0, 0.2456], ["Y", "18h", 0.1637, 0.8363, 0.5764], ["Sn", "9d", 0.5, 0, 0.5], ["As", "3b", 0, 0, 0.5], ["Te", "3a", 0, 0, 0], ["Te", "9e", 0.5, 0, 0]], "relaxed_in": "r²SCAN+rVV10", "starting_structure": "a calculated one from the Alexandria database"}, "values": {"filled_shells": {"Y 4d": {"electrons_per_atom": 2.0, "centre_eV": null, "lower_mark_eV": null, "upper_mark_eV": -0.8}, "Sn 5s": {"electrons_per_atom": 1.3, "centre_eV": -7.37, "lower_mark_eV": -7.8, "upper_mark_eV": -6.0}, "Sn 5p": {"electrons_per_atom": 3.3, "centre_eV": -1.69, "lower_mark_eV": -3.5, "upper_mark_eV": -0.9}, "As 4s": {"electrons_per_atom": 1.5, "centre_eV": -11.07, "lower_mark_eV": -11.1, "upper_mark_eV": -10.8}, "As 4p": {"electrons_per_atom": 4.0, "centre_eV": -3.0, "lower_mark_eV": -4.1, "upper_mark_eV": -2.0}, "Te 5s": {"electrons_per_atom": 1.7, "centre_eV": -12.3, "lower_mark_eV": -12.6, "upper_mark_eV": -11.8}, "Te 5p": {"electrons_per_atom": 4.6, "centre_eV": -3.97, "lower_mark_eV": -5.0, "upper_mark_eV": -2.6}}, "states_at_the_fermi_level_per_eV_per_atom": 0.2, "mean_states_per_eV_per_atom_in_ranges_from_the_fermi_level": {"−1.5 to 0 eV": 0.42, "−0.3 to 0 eV": 0.17, "0 to 0.3 eV": 0.23, "0 to 1.5 eV": 0.44}, "shares_at_the_fermi_level_percent": {"Y 4d": 75, "Sn 5p": 13, "Te 5p": 7, "As 4p": 1, "the rest": 4}, "states_at_the_fermi_level_per_eV_per_atom_of_its_element": {"Y 4d": 0.3, "Sn 5s": 0.001, "Sn 5p": 0.14, "As 4s": 0.001, "As 4p": 0.036, "Te 5s": 0.001, "Te 5p": 0.053}}, "ground_state": {"method": "r²SCAN+rVV10", "program": "our DFT code", "energy_above_hull_meV_per_atom": 11, "magnetic_order": "none"}, "notes_on_the_results": {"notes": ["Part of Y 4d lies far down, among the s bands, which pull its lower mark down to −7.7 eV, and can pull its centre too, which comes out at −2.78 eV, so neither is given as a value.", "Within 1.5 eV of the Fermi level the density of states, per eV and atom and averaged over about 0.1 eV, is highest (0.99) at −1.35 eV. It stays above half of that from −2.08 to −1.12 eV, which reaches beyond those 1.5 eV. Within 1.5 eV of the Fermi level it is lowest (0.092) at −0.40 eV."]}, "run_times": {"this_property": ["Our DFT code, r²SCAN+rVV10 single point with density of states (16 atoms, 5×5×5 k-mesh, 10×10×10 k-mesh for the density of states): 45 s on 16 vCPUs (AMD EPYC)."]}}